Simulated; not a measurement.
{"formula": "Y2Ni3ZnGa4", "space_group": "P-4m2", "property": "electric field gradients and quadrupole couplings", "method": {"name": "r²SCAN", "program": "our DFT code", "known_error": "In our tests on 74 crystals, 83 quadrupole couplings of various elements lay typically 10% from the measured ones, and within 25% four times in five, though small ones can be far off."}, "notes": ["The gradients are for atoms at rest. Vzz is the tensor's principal value of largest size. A coupling is the size of eQVzz/h, for the isotope's tabulated quadrupole moment Q (Stone, IAEA, INDC(NDS)-0833, 2021). A site's number counts its element's sites in the structure's order."], "caution": "Some of these results are doubtful; see the notes after them.", "values": {"sites": {"Y": {"Vzz_1e21_V_per_m2": 4.21, "asymmetry": 0.22}, "Ni1": {"Vzz_1e21_V_per_m2": -1.16, "asymmetry": 0.0, "isotope": "61Ni", "quadrupole_coupling_size_MHz": 4.55, "highest_NQR_line_MHz": 2.27}, "Ni2": {"Vzz_1e21_V_per_m2": null}, "Zn": {"Vzz_1e21_V_per_m2": -0.13, "asymmetry": 0.0, "isotope": "67Zn", "quadrupole_coupling_size_MHz": 0.381, "highest_NQR_line_MHz": 0.114}, "Ga1": {"Vzz_1e21_V_per_m2": -2.65, "asymmetry": 0.0, "Vzz_axis": "along c", "isotope": "69Ga", "quadrupole_coupling_size_MHz": 11.0, "highest_NQR_line_MHz": 5.48}, "Ga2": {"Vzz_1e21_V_per_m2": -2.94, "asymmetry": 0.0, "Vzz_axis": "along c", "isotope": "69Ga", "quadrupole_coupling_size_MHz": 12.2, "highest_NQR_line_MHz": 6.08}, "Ga3": {"Vzz_1e21_V_per_m2": 2.06, "asymmetry": 0.56, "Vzz_axis": "at right angles to c", "isotope": "69Ga", "quadrupole_coupling_size_MHz": 8.5, "highest_NQR_line_MHz": 4.47}}}, "structure": {"cell": {"a": 4.038, "c": 10.083}, "sites": [["Y", "2g", 0, 0.5, 0.257], ["Ni", "1a", 0, 0, 0], ["Ni", "2g", 0, 0.5, 0.6281], ["Zn", "1b", 0.5, 0.5, 0], ["Ga", "1c", 0.5, 0.5, 0.5], ["Ga", "1d", 0, 0, 0.5], ["Ga", "2g", 0, 0.5, 0.8595]], "relaxed_in": "r²SCAN", "starting_structure": "a calculated one from the Alexandria database"}, "ground_state": {"method": "r²SCAN", "program": "our DFT code", "energy_above_hull_meV_per_atom": 36, "magnetic_order": "none"}, "notes_on_the_results": {"notes": ["In 10²¹ V/m², Vzz comes out as +0.18 (asymmetry 0.63) at Ni2. That isn't given as a value, since it changes much with the k-points.", "By Löwdin's projections, Ga1's p orbital along the axis of Vzz holds 0.91 electrons, and the two across it 0.78 each on average; Ga2's p orbital along the axis of Vzz holds 0.92 electrons, and the two across it 0.78 each on average; Ga3's p orbital along the axis of Vzz holds 0.99 electrons, and the two across it 0.93 each on average. These counts move charge from anions to cations, so they compare only between sites with like neighbours, and to about 0.03 electron. In our tests an imbalance of under 0.2 electron followed the gradient poorly.", "The gradient at Ni1 is less sure than the known error says. In our repeats of gradients over 0.3 × 10²¹ V/m² that passed our other checks, our DFT code's and VASP's sizes differed by over a quarter at 17 of 48 sites of Ni and 12 of 44 of Ir, against 4% of all others.", "At Y, Ni1 and Zn, a coarser mesh of k-points may change the gradient by up to a quarter, or by 0.04 × 10²¹ V/m² where it is small."]}, "run_times": {"this_property": ["Our DFT code, r²SCAN single point with electric field gradients (10 atoms, 2,400 k-points): 32 s on 16 vCPUs (AMD EPYC).", "Our DFT code, r²SCAN single point with electric field gradients (10 atoms, 1,152 k-points): 91 s on 4 vCPUs (AMD EPYC).", "Our DFT code, r²SCAN single point (10 atoms, 576 k-points): 57 s on 4 vCPUs (AMD EPYC).", "Together these used 18 vCPU-minutes."]}}